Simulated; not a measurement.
{"formula": "NaZnAsO4", "space_group": "P6_3", "property": "elastic stiffness", "method": {"name": "r²SCAN, from the stresses under strains of about 1% with the atoms relaxed, at 0 K", "program": "dft", "known_error": "In our tests of r²SCAN on semiconductors and insulators without moments, the bulk modulus was typically 6% from the measured one (167 crystals), and the shear modulus 4%, mostly too high (57)."}, "notes": ["The constants are the independent ones, in Voigt's notation, with x along a and y in the plane of a and b.", "The first three moduli are a polycrystal's, as Hill's means of Reuss's and Voigt's bounds, and they give the sound speeds and the Debye temperature. The hydrostatic bulk modulus is a single crystal's, in the limit of zero pressure. The minimum conductivity is Cahill's estimate of what vibrations alone would carry in the same solid fully disordered, at high temperature, and isn't the crystal's.", "An elastically stable crystal can still have unstable vibrations.", "The remaining notes are on the crystal's structure and ground state.", "The gap in r²SCAN is typically 20 to 30% too narrow, by our tests."], "caution": "The crystal's structure or ground state is in some doubt; see the notes after the results.", "structure": {"cell": {"a": 8.976, "c": 8.203}, "sites": [["Na", "2a", 0, 0, 0], ["Na", "2b", "1/3", "2/3", 0.0115], ["Na", "2b", "1/3", "2/3", 0.4269], ["Zn", "6c", 0.0154, 0.3392, 0.3057], ["As", "6c", 0.028, 0.3417, 0.6991], ["O", "6c", 0.0996, 0.5703, 0.2212], ["O", "6c", 0.0969, 0.8749, 0.2058], ["O", "6c", 0.1317, 0.3957, 0.5186], ["O", "6c", 0.1836, 0.412, 0.8439]], "relaxed_in": "r²SCAN", "starting_structure": "a calculated one from the Materials Project"}, "values": {"bulk_modulus_GPa": 43.1, "shear_modulus_GPa": 24.3, "young_modulus_GPa": 61.3, "poisson_ratio": 0.26, "elastically_stable": true, "elastic_constants_GPa": {"C11": 97.4, "C12": 45.3, "C13": 18.1, "C33": 55.9, "C44": 20.8}, "density_g_per_cm3": 3.96, "hydrostatic_bulk_modulus_GPa": 40.2, "bulk_modulus_bounds_GPa": [40.2, 46.0], "shear_modulus_bounds_GPa": [23.7, 24.8], "universal_anisotropy_index": 0.37, "bulk_over_shear_modulus": 1.77, "young_moduli_along_x_y_z_GPa": [74.5, 74.5, 51.3], "linear_compressibilities_along_x_y_z_per_TPa": [5.16, 5.16, 14.5], "longitudinal_sound_speed_km_per_s": 4.37, "transverse_sound_speed_km_per_s": 2.48, "mean_sound_speed_km_per_s": 2.75, "debye_temperature_K": 343, "minimum_lattice_thermal_conductivity_W_per_m_K": 0.91}, "ground_state": {"method": "r²SCAN", "program": "dft", "energy_above_hull_meV_per_atom": 0, "magnetic_order": "none"}, "notes_on_the_results": {"notes": ["The remaining notes are on the crystal's structure and ground state.", "The crystal's relaxation moved far from the starting structure."]}, "run_times": {"this_property": ["r²SCAN relaxation in a fixed cell for the elastic constants, 5 runs (42 atoms, 4×4×4 k-mesh): from 22 s (2 steps) to 3.7 min (5 steps) on 16 vCPUs, summing to 7.7 min."]}}